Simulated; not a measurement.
{"formula": "C11H9CeN2O7", "space_group": "P-1", "property": "relaxed structure and formation energy", "method": {"name": "r²SCAN+rVV10", "program": "dft", "known_error": "On molecular and organic crystals with hydrogen in our tests, none with a Hubbard U, it put 14 formation energies 0.1 eV per atom below their measured enthalpies, and made volumes 5% too small, on average."}, "notes": ["The hull is built from a list of measured and predicted phases of these elements, in the same method. Most of those were relaxed by a learned potential and then loosely by DFT, which in a few left the potential's cell as it was.", "The formation energy leaves out zero-point energy, which matters with so much hydrogen, and in our tests those of compounds rich in N–H bonds lay 0.06 to 0.19 eV per atom below their measured enthalpies.", "An organic compound can lie far above the hull and still keep, since its bonds change only over high barriers.", "The groups are judged by their atoms' distances, and leave out bonds to metals.", "A label such as N1 counts that element's sites, in the structure's order.", "The formation energy is relative to N₂ molecules, H₂ molecules, fcc Ce, graphite and O₂ molecules.", "Our list of phases has no other structure of this formula, so none was compared.", "r²SCAN leaves the 4f electron of trivalent Ce at the Fermi level, which can make an insulator a metal. A partly filled 4f shell has several states in r²SCAN, and a calculation can end in one that is up to 0.1 eV per atom above the lowest.", "r²SCAN+rVV10 can choose the wrong magnetic order, or give one to a crystal that really has none.", "The moment on Ce is the spin alone, without the orbital moment, which opposes the spin and is usually larger."], "caution": "Some of these results are doubtful; see the notes after them.", "structure": {"cell": {"a": 7.449, "b": 8.798, "c": 9.684, "alpha": 86.08, "beta": 86.81, "gamma": 85.96}, "sites": [["N", "2i", 0.1231, 0.3015, 0.2157], ["N", "2i", 0.1403, 0.7543, 0.8597], ["H", "2i", 0.091, 0.7669, 0.6443], ["H", "2i", 0.204, 0.7157, 0.1512], ["H", "2i", 0.2759, 0.7753, 0.8512], ["H", "2i", 0.2865, 0.7228, 0.4554], ["H", "2i", 0.3327, 0.1106, 0.7284], ["H", "2i", 0.3918, 0.4007, 0.0143], ["H", "2i", 0.3698, 0.8858, 0.4456], ["H", "2i", 0.3756, 0.0377, 0.8998], ["H", "2i", 0.4663, 0.8499, 0.1989], ["Ce", "2i", 0.3491, 0.3588, 0.3978], ["C", "2i", 0.017, 0.3469, 0.6425], ["C", "2i", 0.0369, 0.7128, 0.9758], ["C", "2i", 0.0397, 0.7429, 0.7494], ["C", "2i", 0.0638, 0.3497, 0.791], ["C", "2i", 0.073, 0.6966, 0.1151], ["C", "2i", 0.1298, 0.3208, 0.0724], ["C", "2i", 0.2334, 0.3834, 0.838], ["C", "2i", 0.2649, 0.37, 0.9791], ["C", "2i", 0.3834, 0.4434, 0.7465], ["C", "2i", 0.4375, 0.063, 0.797], ["C", "2i", 0.475, 0.0773, 0.2637], ["O", "2i", 0.1215, 0.2717, 0.5612], ["O", "2i", 0.1342, 0.5922, 0.3915], ["O", "2i", 0.3595, 0.4867, 0.619], ["O", "2i", 0.3691, 0.066, 0.3701], ["O", "2i", 0.3821, 0.78, 0.4875], ["O", "2i", 0.4671, 0.5423, 0.2035], ["O", "2i", 0.4872, 0.7923, 0.79]], "relaxed_in": "r²SCAN+rVV10", "before_relaxation": {"source": "a measured one from the Crystallography Open Database", "space_group": "P-1", "cell": {"a": 7.458, "b": 9.04, "c": 9.792, "alpha": 86.89, "beta": 86.51, "gamma": 84.71}, "sites": [["N", "2i", 0.124, 0.3026, 0.2095], ["N", "2i", 0.134, 0.7564, 0.8659], ["H", "2i", 0.0745, 0.7672, 0.6685], ["H", "2i", 0.1804, 0.7177, 0.1484], ["H", "2i", 0.239, 0.788, 0.865], ["H", "2i", 0.283, 0.741, 0.468], ["H", "2i", 0.3609, 0.1166, 0.7522], ["H", "2i", 0.3695, 0.3983, 0.0059], ["H", "2i", 0.371, 0.867, 0.457], ["H", "2i", 0.407, 0.0413, 0.8953], ["H", "2i", 0.4501, 0.8698, 0.1901], ["Ce", "2i", 0.3525, 0.3558, 0.3935], ["C", "2i", 0.0166, 0.3498, 0.6405], ["C", "2i", 0.0331, 0.7135, 0.9812], ["C", "2i", 0.0343, 0.7443, 0.7582], ["C", "2i", 0.0645, 0.3502, 0.7889], ["C", "2i", 0.0694, 0.6973, 0.1188], ["C", "2i", 0.1286, 0.323, 0.0663], ["C", "2i", 0.231, 0.3871, 0.8353], ["C", "2i", 0.2613, 0.3736, 0.9746], ["C", "2i", 0.38, 0.4485, 0.7451], ["C", "2i", 0.4549, 0.0663, 0.8046], ["C", "2i", 0.472, 0.0728, 0.2632], ["O", "2i", 0.1202, 0.2775, 0.5582], ["O", "2i", 0.1354, 0.5879, 0.3893], ["O", "2i", 0.3601, 0.4831, 0.6181], ["O", "2i", 0.3692, 0.066, 0.3693], ["O", "2i", 0.3742, 0.7803, 0.4893], ["O", "2i", 0.4775, 0.5295, 0.2017], ["O", "2i", 0.4804, 0.8045, 0.788]]}}, "values": {"formation_energy_eV_per_atom": -0.775, "energy_above_hull_meV_per_atom": 151, "cohesive_energy_eV_per_atom": 5.43, "band_gap_eV": 0.89, "gap_is_direct": false, "least_direct_gap_eV": 0.9, "density_g_per_cm3": 2.22, "volume_Å3_per_atom": 10.51, "magnetic_order": "ferromagnetic", "kind_of_order_is_decided_in_this_method": false, "net_moment_μB_per_formula_unit": 1.0, "covalent_groups_of_non_metals_per_formula_unit": {"C9H4N2O4": 1, "H2O": 1, "C2H3O2": 1}, "dimensions_of_bonding": 2, "is_polar": false, "nearest_neighbours_Å": {"H–O": 0.98, "N–H": 1.04, "H–C": 1.08, "C–O": 1.26, "N–C": 1.32, "C–C": 1.39, "Ce–O": 2.38}, "neighbours": {"N1": "2 C at 1.32 and 1.39 Å (105° apart) and 1 Ce at 2.60 Å", "N2": "1 H at 1.04 Å and 2 C at 1.35 and 1.37 Å (C–N–C 107°)", "H1, H2, H5, H6, H8 and H9": "1 C at 1.08 to 1.09 Å", "H3": "1 N at 1.04 Å, facing 1 O at 1.66 Å (N–H···O 163°)", "H4": "1 O at 0.98 Å, facing 1 O at 1.83 Å (O–H···O 171°)", "H7": "1 O at 0.99 Å, facing 1 O at 1.70 Å (O–H···O 175°)", "Ce": "8 O at 2.38 to 2.63 Å and 1 N at 2.60 Å", "C1, C9 and C11": "2 O at 1.26 to 1.29 Å (120 to 123° apart) and 1 C at 1.49 to 1.50 Å", "C2 and C6": "1 N at 1.37 to 1.39 Å and 2 C at 1.39 to 1.41 Å", "C3": "1 H at 1.08 Å and 2 N at 1.32 and 1.35 Å (N–C–N 113°)", "C4 and C7": "3 C at 1.39 to 1.50 Å", "C5 and C8": "1 H at 1.08 Å and 2 C at 1.39 Å (C–C–C 118 to 119°)", "C10": "3 H at 1.09 Å and 1 C at 1.50 Å", "O1, O2, O4, O6 and O7": "1 C at 1.26 to 1.27 Å and 1 Ce at 2.38 to 2.60 Å", "O3": "1 C at 1.29 Å and 2 Ce at 2.49 and 2.63 Å", "O5": "2 H at 0.98 and 0.99 Å (109° apart) and 1 Ce at 2.54 Å"}, "shortest_distances_of_other_pairs_Å": {"Ce–C": 2.95}, "lowest_mixture_of_other_formulas": [{"formula": "NH4HCO3", "space_group": "Pccn", "share_of_atoms": 0.5, "formation_energy_eV_per_atom": -0.965, "structure_is_from": "the Materials Project"}, {"formula": "C", "share_of_atoms": 0.308}, {"formula": "CeO2", "space_group": "Fm-3m", "share_of_atoms": 0.1, "formation_energy_eV_per_atom": -3.771, "structure_is_from": "the Materials Project"}, {"formula": "NH4CH2O2N", "space_group": "Ibam", "share_of_atoms": 0.092, "formation_energy_eV_per_atom": -0.731, "structure_is_from": "the Materials Project"}], "energy_above_that_mixture_meV_per_atom": 151}, "measured": ["Measured at an unlisted temperature: a = 7.458 Å, b = 9.040 Å, c = 9.792 Å, α = 86.89°, β = 86.51° and γ = 84.71° (Chen et al., Acta Crystallographica E, 2012; COD 2234716). The relaxed volume is 3.8% smaller. In the measured cell, the relaxed fractional coordinates put every atom but H within 0.16 Å of its measured place, and every H within 0.34 Å. A measured place of H is often rough, above all where it was found with X-rays, which hardly see H and put it too near the atom that it is bonded to."], "notes_on_the_results": {"notes": ["DFT reaches this structure both by itself and after a learned potential has taken the relaxation's first steps. No distortion of lower symmetry was looked for, except any that an order of spins or orbitals brings, so the crystal may be unstable against one.", "The lowest orders that were compared lie within 1 meV per magnetic atom of each other, so in this method the crystal would order only below about 10 K, if at all, unless other pairs of spins couple more strongly.", "Through its 1 N and 8 O, Ce shares an edge with 1 Ce. That count leaves out C.", "The strongest bonds, judged by their lengths, form layers, and the shortest contact between those is H–O at 1.70 Å. Between atoms other than H it is O–O at 2.69 Å.", "The magnetic order is undecided, since the lowest states are too close to rank with confidence.", "The gap depends on the order: in r²SCAN+rVV10 and on the same k-points, another state, with opposed spins and no net moment, has a gap that is 0.06 eV wider.", "The band gap is indirect, from the zone-boundary point k = (0, 0.5, 0.5) to the zone-boundary point k = (0.5, 0.5, 0). Both edges of the gap belong to the majority spin. The least direct gap within one spin lies at the zone-boundary point k = (0.5, 0.5, 0). Here k is in the reciprocal axes of the conventional cell.", "Beside the open 4f shell of trivalent Ce, the gap in r²SCAN+rVV10 usually opens at the 4f levels, and one of this size was typically a third of HSE06's in our tests."]}, "run_times": {"relaxation_and_ground_state": ["The learned potential PET-MAD, first guess at the structure, which DFT may not use (60 atoms): 24 s on 4 vCPUs (Intel Xeon).", "r²SCAN+rVV10 single point, 25 runs: from 68 s (60 atoms, 24 k-points, light settings) to 12 min (60 atoms, 96 k-points, spin-polarised) on 16 vCPUs (AMD EPYC), summing to 96 min.", "r²SCAN+rVV10 relaxation, 7 runs (spin-polarised): from 2.9 min (60 atoms, 16 k-points, 2 steps) to 27 min (60 atoms, 36 k-points, 22 steps) on 16 vCPUs (AMD EPYC), summing to 1.8 h.", "r²SCAN+rVV10 single point with band energies, 2 runs (60 atoms, 72 k-points, spin-polarised): 7.2 min (bands at 46 k-points) and 9.8 min (bands at 127 k-points) on 16 vCPUs (AMD EPYC).", "Together these used 59 vCPU-hours."]}}